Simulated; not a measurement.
{"formula": "Sm3OSF5", "space_group": "Pm", "property": "electric field gradients and quadrupole couplings", "method": {"name": "r²SCAN", "program": "our DFT code", "known_error": "In our tests on 74 crystals, 83 quadrupole couplings of various elements lay typically 10% from the measured ones, and within 25% four times in five, though small ones can be far off."}, "notes": ["The gradients are for atoms at rest. Vzz is the tensor's principal value of largest size. A coupling is the size of eQVzz/h, for the isotope's tabulated quadrupole moment Q (Stone, IAEA, INDC(NDS)-0833, 2021). A site's number counts its element's sites in the structure's order.", "Any hyperfine field from the 4f moments of Sm is left out.", "The remaining notes are on the crystal's structure and ground state.", "Sm is calculated as trivalent, with its 4f electrons held in the core, so their moment and levels are left out. Its PAW file is pslibrary's, regenerated with an added f projector that was set by agreement with VASP.", "Sm's empty 4f level may really lie below the conduction band, and narrow the gap.", "The gap in r²SCAN is usually too narrow, unless a real 4f level lies inside it."], "caution": "Some of these results are doubtful; see the notes after them.", "values": {"sites": {"Sm1": {"Vzz_1e21_V_per_m2": null}, "Sm2": {"Vzz_1e21_V_per_m2": null}, "Sm3": {"Vzz_1e21_V_per_m2": null}, "Sm4": {"Vzz_1e21_V_per_m2": null}, "Sm5": {"Vzz_1e21_V_per_m2": null}, "Sm6": {"Vzz_1e21_V_per_m2": null}, "O1": {"Vzz_1e21_V_per_m2": 0.61, "asymmetry": 0.08, "Vzz_axis": "along c", "isotope": "17O", "quadrupole_coupling_size_MHz": 0.375, "highest_NQR_line_MHz": 0.112}, "O2": {"Vzz_1e21_V_per_m2": 0.76, "asymmetry": 0.15, "Vzz_axis": "at 66° to its shortest bond (to Sm)", "isotope": "17O", "quadrupole_coupling_size_MHz": 0.469, "highest_NQR_line_MHz": 0.14}, "S1": {"Vzz_1e21_V_per_m2": 2.75, "asymmetry": 0.37, "isotope": "33S", "quadrupole_coupling_size_MHz": 4.61, "highest_NQR_line_MHz": 2.35}, "S2": {"Vzz_1e21_V_per_m2": 2.22, "asymmetry": 0.3, "isotope": "33S", "quadrupole_coupling_size_MHz": 3.72, "highest_NQR_line_MHz": 1.89}, "F1": {"Vzz_1e21_V_per_m2": -2.46, "asymmetry": 0.26}, "F2": {"Vzz_1e21_V_per_m2": -3.26, "asymmetry": 0.13}, "F3": {"Vzz_1e21_V_per_m2": -2.79, "asymmetry": 0.15}, "F4": {"Vzz_1e21_V_per_m2": 1.31, "asymmetry": 0.05}, "F5": {"Vzz_1e21_V_per_m2": -2.05, "asymmetry": 0.07}, "F6": {"Vzz_1e21_V_per_m2": 1.39, "asymmetry": 0.56}, "F7": {"Vzz_1e21_V_per_m2": 1.99, "asymmetry": 0.55}, "F8": {"Vzz_1e21_V_per_m2": -1.87, "asymmetry": 0.15}, "F9": {"Vzz_1e21_V_per_m2": 1.49, "asymmetry": 0.9}, "F10": {"Vzz_1e21_V_per_m2": -3.15, "asymmetry": 0.51}}}, "structure": {"cell": {"a": 9.522, "b": 3.759, "c": 9.571, "beta": 119.61}, "sites": [["Sm", "1a", 0, 0, 0], ["Sm", "1a", 0.1679, 0, 0.6871], ["Sm", "1a", 0.4539, 0, 0.1413], ["Sm", "1b", 0.2737, 0.5, 0.3771], ["Sm", "1b", 0.574, 0.5, 0.8697], ["Sm", "1b", 0.7475, 0.5, 0.5589], ["O", "1a", 0.2526, 0, 0.2209], ["O", "1a", 0.4335, 0, 0.8858], ["S", "1a", 0.5406, 0, 0.6056], ["S", "1b", 0.196, 0.5, 0.9344], ["F", "1a", 0.1442, 0, 0.4343], ["F", "1a", 0.7115, 0, 0.3935], ["F", "1a", 0.7561, 0, 0.9991], ["F", "1a", 0.9166, 0, 0.7066], ["F", "1b", 0.0136, 0.5, 0.1536], ["F", "1b", 0.2996, 0.5, 0.6466], ["F", "1b", 0.4925, 0.5, 0.3205], ["F", "1b", 0.5977, 0.5, 0.1244], ["F", "1b", 0.8242, 0.5, 0.8407], ["F", "1b", 0.9911, 0.5, 0.5575]], "relaxed_in": "r²SCAN", "starting_structure": "a calculated one from the Materials Project"}, "ground_state": {"method": "r²SCAN", "program": "our DFT code", "energy_above_hull_meV_per_atom": 0, "magnetic_order_without_4f_moments": "none"}, "notes_on_the_results": {"notes": ["In 10²¹ V/m², Vzz comes out as −11.6 (asymmetry 0.51) at Sm1, −6.88 (asymmetry 0.12) at Sm2, −13.7 (asymmetry 0.24) at Sm3, +11.4 (asymmetry 0.94) at Sm4, −12.1 (asymmetry 0.80) at Sm5 and +5.07 (asymmetry 0.43) at Sm6. That isn't given as a value, since the 4f electrons are frozen as a round shell, which leaves out their own gradient.", "By Löwdin's projections, O1's p orbital along the axis of Vzz holds 1.66 electrons, and the two across it 1.67 each on average; O2's p orbital along the axis of Vzz holds 1.65 electrons, and the two across it 1.67 each on average. These counts move charge from anions to cations, so they compare only between sites with like neighbours, and to about 0.03 electron. In our tests an imbalance of under 0.2 electron followed the gradient poorly.", "Where the asymmetry is near 1, Vzz's sign and axis say little."]}, "run_times": {"this_property": ["Our DFT code, r²SCAN single point with electric field gradients (20 atoms, 144 k-points): 24 s on 16 vCPUs (Intel Xeon).", "Our DFT code, r²SCAN single point (20 atoms, 144 k-points): 30 s on 16 vCPUs (Intel Xeon).", "Together these used 14 vCPU-minutes."]}}